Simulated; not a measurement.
{"formula": "ZnInAlO4", "space_group": "Cmcm", "property": "point defect", "of": {"defect": "In vacancy"}, "method": {"name": "r²SCAN supercell at one k-point, searched from several starting structures in PBEsol, corrected for its size, and set against HSE06's band edges", "program": "VASP 6.6.1, with our DFT code for the band edges and the permittivity, and pydefect 0.10.1 for the correction", "known_error": "This sort of defect wasn't checked systematically, but donors' levels deeper than 0.1 eV were 0.4 eV from measured ones on average, and anion vacancies' 0.6 eV; formation energies were 0.5 eV off for Schottky and Frenkel pairs, nearly all in halides, and a like calculation of neutral oxygen vacancies was 0.8 eV off."}, "notes": ["Charges from +3 to −3 were calculated, in a supercell of 84 atoms whose images lie 9.7 Å apart. There, at one mean-value k-point, away from Γ, VASP relaxed 38 defect structures with PBEsol, and then, with r²SCAN, the best at each charge that the defect held. A relaxation stops, often at its first step in the second functional, once it is predicted to gain under 4 meV more in the first or 8 meV in the second, and that gain is counted. One that runs out of steps may have up to 50 meV left. The size correction (after Kumagai and Oba) uses a static permittivity of 8.0 to 18.5 by axis.", "Each charge's spin was chosen at a k-point that splits degenerate levels, and in PBEsol unless another came close there, so a higher one may be the true one.", "The remaining notes are on the crystal's structure and ground state.", "The gap of an oxide of Zn, Cd, In or tetravalent Sn in r²SCAN is often half the real one."], "caution": "Some of these results are doubtful; see the notes after them.", "structure": {"cell": {"a": 5.771, "b": 8.797, "c": 6.348}, "sites": [["Zn", "4c", 0, 0.3353, 0.25], ["In", "4a", 0, 0, 0], ["Al", "4c", 0, 0.6494, 0.25], ["O", "8f", 0, 0.2409, 0.5213], ["O", "8g", 0.2355, 0.5143, 0.25]], "relaxed_in": "r²SCAN", "starting_structure": "a calculated one from the Alexandria database"}, "values": {"stable_charges": null, "transition_levels": null, "formation_energy_with_fermi_level_at_valence_band_top_eV": null, "formation_energy_with_fermi_level_in_mid_gap_eV": null}, "ground_state": {"method": "r²SCAN", "program": "our DFT code", "energy_above_hull_meV_per_atom": 92, "magnetic_order": "none"}, "notes_on_the_results": {"notes": ["The band edges are HSE06's, by our DFT code, 3.3 eV apart. Aligned by the mean electrostatic potential, HSE06's valence-band top lies 0.87 eV below r²SCAN's, and its conduction-band bottom 0.22 eV above r²SCAN's, whose gap is 2.24 eV with the supercell's settings. Unless it is said below, a deep level stays put while those edges move, so its depth changes by that edge's shift.", "The defect's levels aren't settled, since at a charge of +1 the whole cell rearranged. Started from the same rearrangement, the perfect supercell gains nothing that matters in PBEsol, so the rearrangement is the defect's own, and reaches too far for this cell.", "The study goes on without counting those runs of the defect, so none of the numbers below is settled. As the Fermi level rises through the gap, the defect's charge goes from 0 to −1, then −2, then −3. (0/−1) isn't settled: at a charge of 0, a further hole may well be held like the one before it, but this method can't show by how much. Whatever that state's energy, the charges +1 and −1 cross 0.09 eV above the valence-band top and 3.24 eV below the conduction-band bottom, so the acceptor level is at least that deep. (−1/−2) isn't settled: it comes out 1.28 eV above the valence-band top and 2.05 eV below the conduction-band bottom, but would move towards the trapped hole's level by as much as that one is too deep. The crossing (−1/−3) doesn't depend on that, and lies 1.76 eV above the valence-band top. (−2/−3) lies 2.25 eV above the valence-band top and 1.09 eV below the conduction-band bottom: its hole traps itself on a single O (one with 1 Al and 1 Zn neighbours). That comes from the closed shell's own orbital, counted from the band edge, which avoids the self-interaction that spreads such a carrier. This level moves with that edge, so HSE06's shift is no part of its depth. It isn't known whether the defect can turn positive.", "At a charge of −3, its 6 nearest O (at first 2.12 to 2.21 Å away) move about 0.15 Å outwards. At a charge of −1, with two unpaired electrons and 69% of the atoms' spin on two O, its 6 nearest O (at first 2.12 to 2.21 Å away) move about 0.15 Å outwards. At a charge of −2 the defect has the trapped hole. 76% of its orbital is on one O, with 13% in all on two more O nearby. The first O's bond to Al, of 1.68 Å, lengthens by 0.09 Å, and its bond to Zn, of 1.82 Å, lengthens by 0.07 Å.", "Formation energy, not settled: 5.13 eV with the Fermi level in mid-gap (6.98 eV or less at the valence-band top and 0.71 eV at the conduction-band bottom), under the conditions of growth that favour the defect most, with a chemical potential, counted from the element at 0 K, of −2.98 eV for In, in equilibrium with O₂ gas at 1000 K and 1 bar and solid In₂O₃ from the Materials Project. Under the conditions that favour it least, it costs 2.95 eV more. These energies put the crystal 92 meV per atom above its competing phases of other formulas, so it is taken as level with them, which narrows the chemical potentials' range or fixes them.", "At a charge of −2 the defect can capture an electron from the conduction-band bottom, which frees 1.09 eV. Its luminescence isn't settled, since its levels aren't, so these numbers are only for information. The atoms then move, by 2.9 amu^½ Å in mass-weighted distance, and give 1.07 eV to phonons, so the emission peaks at 0.01 eV. Of that relaxation, 0.42 eV is the correction for the cell's size, mostly for the ions' polarisation beyond it. The motion and its forces are only those within the cell. By the forces that set off that motion, the phonons' mean energy is 64 meV, and so the Huang–Rhys factor is 17. That makes the band 0.62 eV wide at half its height in the cold, and 0.67 eV at 300 K. The two states' parabolas cross 0.00 eV up, which is the classical barrier to capture without light. Any error in HSE06's gap passes into these energies.", "At a charge of +3 and +1 at least one starting structure didn't settle, or rearranged the whole cell, and is left out. At a charge of −1 or above, the vacancy's holes can bond the anions around it in many ways. So further starting structures brought those anions together, or moved one towards the empty site. The most promising new structures, if any, were also relaxed in r²SCAN, and count where it finds them clearly lower. A still lower one isn't ruled out.", "These further numbers aren't settled. Another state at a charge of +1 isn't counted, since the whole cell rearranged. If it is counted, then by r²SCAN's own states, at +3, +1, 0, −1, −2 and −3, without the trapped one, (0/−1) lies 0.34 eV inside the valence band, and (+1/−1) lies 0.78 eV above the valence-band top."]}, "run_times": {"this_property": ["Our DFT code, r²SCAN single point (14 atoms, 60 k-points): 17 s on 4 vCPUs (Intel Xeon).", "Our DFT code, HSE06 single point (14 atoms, 64 k-points): 25 s on 16 vCPUs (AMD EPYC).", "Our DFT code, r²SCAN single point with band energies (14 atoms, 180 k-points, bands at 4 k-points): 10 s on 4 vCPUs (Intel Xeon 6975P-C).", "Our DFT code, r²SCAN DFPT Γ-point phonons, permittivity and Born charges with their ground state (14 atoms, 90 k-points, further k-points of its own for the field's response): 3.3 min on 4 vCPUs (Intel Xeon Platinum 8375C).", "pydefect, finite-size charge corrections, 50 runs: 2 to 5 s each on 4 vCPUs, summing to 2.1 min.", "Its runs, timed or not, include those on the perfect crystal, and any on an element, but not those behind its hull of competing phases."]}}